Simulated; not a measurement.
{"material": "amorphous Hf₆₁Zr₃₂Y₇ oxide", "nominal_atomic_percent": {"Hf": 20.57, "O": 66.27, "Y": 2.36, "Zr": 10.79}, "how_its_cells_were_made": "The learned potential PET-MAD-S 1.6 cooled 6 melts of about 100 atoms (starting temperature 4400 to 4500 K) at 96 to 290 K/ps, with its pressure corrected to DFT's, to 45% of their starting temperature, and then to 300 K in a few ps. VASP, in r²SCAN+rVV10 without spin, then relaxed each glass's atoms and volume at 0 K. Springs kept the hot anions from pairing. So fast a quench leaves more disorder than a real glass has, and the composition may really crystallise or unmix.", "cell": "Number 6 of 6. One cell's values scatter about the glass's.", "atoms_in_the_cell": {"Hf": 21, "O": 67, "Y": 2, "Zr": 11}, "structure": {"method": "A learned potential's quench, last relaxed in r²SCAN+rVV10 by our DFT code.", "cubic_cell_side_angstrom": 10.563, "positions_angstrom": {"Hf": [[0.81, 3.65, 9.66], [4.6, 1.36, 0.87], [6.01, 2.61, 7.61], [6.77, 10.19, 2.56], [5.49, 7.03, 5.24], [0.66, 8.53, 1.9], [4.83, 7.96, 0.73], [4.4, 4.41, 9.97], [10.55, 7.01, 4.94], [2.88, 6.6, 3.4], [9.67, 8.28, 7.85], [4.68, 1.99, 4.45], [7.93, 4.01, 4.46], [2.36, 2.9, 2.13], [9.8, 1.78, 7.33], [4.38, 10.29, 8.63], [6.72, 10.21, 6.01], [5.18, 4.74, 2.8], [7.94, 7.19, 3.1], [8.12, 7.19, 0.03], [3.35, 4.84, 6.68]], "O": [[2.41, 4.84, 8.73], [1.08, 1.92, 8.48], [0.91, 6.63, 2.95], [6.19, 6.9, 10.03], [7.18, 4.0, 6.43], [10.0, 3.82, 8.19], [9.59, 3.7, 0.36], [3.32, 0.41, 5.24], [8.02, 1.95, 8.16], [0.27, 1.42, 3.47], [4.89, 4.42, 8.05], [5.51, 0.07, 4.06], [9.88, 10.48, 8.32], [0.95, 2.14, 0.62], [6.86, 8.46, 4.43], [4.21, 3.05, 6.12], [1.71, 3.6, 6.42], [1.12, 7.55, 8.03], [7.39, 4.41, 9.26], [5.05, 9.07, 6.8], [2.64, 2.69, 4.17], [4.06, 6.78, 7.0], [6.15, 3.36, 3.96], [7.08, 8.34, 1.61], [2.83, 8.2, 2.0], [9.41, 6.53, 6.49], [0.65, 3.86, 2.82], [5.77, 4.4, 0.94], [1.22, 8.43, 10.53], [3.82, 8.14, 4.56], [9.6, 7.3, 1.46], [5.97, 9.5, 9.85], [8.82, 8.91, 9.87], [6.76, 5.79, 4.06], [0.89, 5.45, 0.22], [1.87, 6.41, 5.35], [4.46, 2.72, 2.45], [3.39, 0.24, 10.27], [9.03, 6.59, 8.94], [6.22, 0.44, 7.92], [8.46, 1.3, 0.15], [6.47, 1.29, 1.59], [0.13, 8.79, 6.02], [8.67, 0.29, 5.89], [0.06, 10.33, 1.31], [9.51, 8.37, 3.74], [6.2, 1.58, 5.83], [5.74, 2.42, 9.89], [7.97, 5.62, 1.48], [7.64, 8.9, 7.53], [4.08, 1.67, 8.09], [8.53, 3.21, 2.62], [9.44, 3.17, 5.6], [3.85, 8.22, 9.28], [2.94, 0.89, 2.22], [2.46, 10.23, 7.78], [3.76, 6.18, 0.11], [1.38, 9.39, 3.75], [3.14, 4.85, 2.45], [4.25, 5.44, 4.74], [9.27, 5.63, 3.89], [4.84, 9.78, 1.75], [4.96, 6.8, 2.48], [3.23, 3.04, 0.21], [8.6, 0.24, 3.08], [0.64, 1.16, 5.89], [6.63, 6.53, 6.83]], "Y": [[1.19, 0.1, 9.89], [2.54, 8.46, 6.49]], "Zr": [[5.75, 7.64, 8.18], [10.11, 10.35, 4.53], [10.03, 5.19, 1.8], [9.75, 1.65, 1.74], [8.44, 5.02, 7.65], [2.56, 1.59, 6.79], [3.38, 9.86, 3.37], [7.81, 0.02, 9.22], [2.07, 6.83, 9.66], [0.72, 3.01, 4.71], [7.47, 3.32, 0.35]]}}, "density": {"method": "The volume that VASP's r²SCAN+rVV10 gave after the learned potential's quench.", "known_error": "It was 4% from the measured density (root mean square) in 45 oxide glasses and dense films.", "g_per_cm3": 8.46}, "thermal_conductivity": {"method": "Calculated by the harmonic theory of Allen and Feldman, in r²SCAN+rVV10 without spin, by our plane-wave PAW DFT code. That relaxed the cell's atoms again at its volume, to 0.003 eV/Å, and found its force constants by perturbation theory, at 500 eV and Γ. They were interpolated to 4×4×4 wavevectors, with the long-ranged forces of the Born charges. A mode's diffusivity sums its couplings to the others by the heat flux, and we gave that sum's delta function a Gaussian's standard deviation of 1.1 meV, which is four spacings of the lower half of the modes. The modes have Bose–Einstein statistics, and the structure is frozen at every temperature. Anharmonicity, the long free paths of sound waves, any electrons' heat and a film's interfaces are left out.", "known_error": "It usually reads low, and it failed its check on films. For about 55 bulk oxide glasses at room temperature, it gave a median 0.8 of the measured value, and 0.65 to 1.1 for eight in ten. About a quarter of those were measured as diffusivities, which we multiplied by our own heat capacities. For 19 oxide and nitride films the median was 0.8 too, but that range was 0.5 to 1.6, and it predicted the changes between one laboratory's films no better than assuming none. In–Zn and In–Ga–Zn oxides read 0.45 to 0.75, and no oxide of Hf or Zr could be checked. Other temperatures are nearly unchecked, and the cold values can be much lower still, as Si₃N₄'s was at 100 K.", "at_300_k_w_per_m_k": 0.971, "along_x_y_and_z_at_300_k_w_per_m_k": [0.968, 0.936, 1.01], "by_temperature_w_per_m_k": {"100 K": 0.451, "150 K": 0.646, "200 K": 0.792, "250 K": 0.897, "300 K": 0.971, "400 K": 1.06, "500 K": 1.11, "600 K": 1.14}}, "dielectric_response": {"method": "Perturbation theory in r²SCAN+rVV10 by our DFT code, on a shifted 2×2×2 mesh, with the ions' part from the harmonic modes at Γ. One soft mode can dominate that part in a cell.", "known_error": "These weren't themselves checked against measurements. In 356 oxide cells both constants were a median 2% above those of a method in VASP, whose static constant erred by about 25% against measured oxides. That one was 1.6 to 1.8 times too high for five of nine films with much La or Zr, and only 0.4 to 0.6 of the four highest measured constants, those of Nb₂O₅, SrTa₂O₆, LaLuO₃ and a bismuth borate.", "electronic_dielectric_constant": 4.77, "static_dielectric_constant": 27.0, "mean_born_charges_e": {"Hf": 5.05, "O": -2.56, "Y": 4.03, "Zr": 5.26}}, "notes_on_the_results": {"remarks": ["1 of the 6 melts showed Bragg peaks at first, and ended amorphous only when cooled again, faster."]}, "run_times": ["r²SCAN+rVV10 relaxation, perturbation theory with a field and Allen–Feldman sums in our DFT code (101 atoms): 671 s on 16 vCPUs (AMD EPYC)."]}